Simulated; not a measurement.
{"formula": "Cs2TlRuCl6", "space_group": "Fm-3m", "property": "orbital make-up of the electronic states", "method": {"name": "r²SCAN+rVV10, with Löwdin's projections of the states", "program": "our DFT code", "known_error": "In our tests on 61 crystals, our DFT code and VASP agreed within 0.05 eV on a centre and 1 point on a share nine times in ten, but another choice of orbitals often changes a share by 10 to 60% of itself, and typically moves a centre by 0.1 eV, or by 0.3 for an early metal's d and 0.7 for a metal's p."}, "notes": ["Our DFT code projects the states on free atoms' orbitals, made orthogonal by Löwdin's method, and our own script averages over energy, so counts and shares are approximate.", "The values leave out spin–orbit coupling.", "The remaining notes are on the crystal's structure and ground state.", "Without a U, the gap in r²SCAN+rVV10 of a compound with moments on an open d shell can be several times too narrow.", "The magnetic orders were compared without spin–orbit coupling, which is strong on Ru, and can change which is lowest.", "r²SCAN+rVV10 can choose the wrong magnetic order, or give one to a crystal that really has none."], "caution": "The crystal's structure or ground state is in some doubt; see the notes after the results.", "structure": {"cell": {"a": 10.641}, "sites": [["Cs", "8c", 0.25, 0.25, 0.25], ["Tl", "4a", 0, 0, 0], ["Ru", "4b", 0.5, 0.5, 0.5], ["Cl", "24e", 0.2773, 0, 0]], "relaxed_in": "r²SCAN+rVV10", "starting_structure": "a calculated one from the Open Quantum Materials Database"}, "values": {"filled_shells": null, "shares_of_the_band_edges_percent": null}, "ground_state": {"method": "r²SCAN+rVV10", "program": "our DFT code", "energy_above_hull_meV_per_atom": 18, "magnetic_order": "ferromagnetic", "kind_of_order_is_decided_in_this_method": false}, "notes_on_the_results": {"notes": ["A run for this analysis departs from the ground state's: the gap between the same k-points is 0.01 eV in place of 0.57. So one of the two isn't converged, or they are in different states. For that reason its figures, which follow, don't count as the crystal's values. Filled states per atom, of the shells that this analysis covers, with their centre, and in brackets their mean energies around the 10% and the 90% mark: Cs 5p, 6.0 electrons at −8.08 eV (−8.15 to −7.99); Tl 6s, 1.9 electrons at −4.34 eV (−6.72 to −1.65); Tl 6p, 0.9 electrons at −7.49 eV (−15.71 to −2.61); Ru 4d, 6.8 electrons at −2.31 eV (−5.09 to −0.09); Cl 3p, 5.5 electrons at −3.43 eV (−5.25 to −2.07). Energies are from the valence-band top, and states are counted down to −12 eV, or −17 for Cs 5p, Tl 6s, Tl 6p and Cl 3p. A shell may have gaps between its marks, and a little weight in a distant band can pull either one far out. The highest energy at which Cs 5p holds most of the states is −7.98 eV, and the next band begins 0.95 eV above that.", "A run for this analysis departs from the ground state's: the gap between the same k-points is 0.01 eV in place of 0.57. So one of the two isn't converged, or they are in different states. For that reason its figures, which follow, don't count as the crystal's values. States within 0.3 eV of the valence-band top: 75% Ru 4d, 21% Cl 3p, 1% Tl 6p and 3% in other orbitals. The highest filled state itself is 75% Ru 4d and 22% Cl 3p. States within 0.3 eV of the conduction-band bottom: 75% Ru 4d and 22% Cl 3p. The lowest empty state itself is 76% Ru 4d, 21% Cl 3p and 1% Tl 6p. The analysis covers only Tl 6s, Tl 6p, Ru 4d and Cl 3p, so any other shell, such as the s of Cs and Ru, counts among the other orbitals, however large its part. The other spin's edge lies 0.37 eV below the top and 0.91 eV above the bottom. The top and the bottom have the same spin.", "The remaining notes are on the crystal's structure and ground state.", "The crystal's relaxation began in space group R-3 with 10 atoms in the primitive cell, and ended within 0.03 Å of the higher symmetry of space group Fm-3m.", "The magnetic order is undecided, since the lowest states are too close to rank with confidence. The spins lie 7.5 Å or more apart and hardly couple, so they would be paramagnetic at all but the lowest temperatures."]}, "run_times": {"this_property": ["Our DFT code, r²SCAN+rVV10 single point with density of states, 2 runs (10 atoms, 9×9×9 k-mesh for the density of states, spin-polarised): 70 s (5×5×5 k-mesh) and 79 s (7×7×7 k-mesh) on 16 vCPUs (Intel Xeon)."]}}